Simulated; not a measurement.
{"formula": "K3AlAs2", "space_group": "P-1", "property": "point defect", "of": {"defect": "As on Al's site", "site": ["Al", "2i", 0.4287, 0.2815, 0.0771]}, "method": {"name": "r²SCAN+rVV10 supercell at one k-point, searched from several starting structures in PBEsol, corrected for its size, and set against HSE06's band edges", "program": "VASP 6.6.1, with our DFT code for the band edges and the permittivity, and pydefect 0.10.1 for the correction"}, "notes": ["Charges from +2 to −2 were calculated, in a supercell of 96 atoms whose images lie 12.6 Å apart. There, at one mean-value k-point, away from Γ, VASP relaxed 21 defect structures with PBEsol, and then, with r²SCAN+rVV10, the best at each charge that the defect held. A relaxation stops, often at its first step in the second functional, once it is predicted to gain under 4 meV more in the first or 8 meV in the second, and that gain is counted. One that runs out of steps may have up to 50 meV left. The size correction (after Kumagai and Oba) uses a static permittivity of 9.0 to 13.5 by axis. Of three sites it is on the one that is lowest at a charge of +2, by 0.01 and 0.04 eV in PBEsol. Its other charges were started only there, and on another site its levels may differ. Of the four sites that Al has, only three were calculated."], "caution": "Some of these results are doubtful; see the notes after them.", "values": {"host_band_gap_eV": 1.16, "stable_charges": [0, -2], "further_charges_may_be_stable": true, "transition_levels": [{"charges": "0/-2", "above_valence_band_eV": 1.09, "below_conduction_band_eV": 0.07}], "formation_energy_with_fermi_level_at_valence_band_top_eV": {"0": 0.47, "-1": 1.62, "-2": 2.64}, "formation_energy_with_fermi_level_in_mid_gap_eV": 0.47, "growth_for_these_energies": {"favours_the_defect": "most", "chemical_potentials_from_elements_at_0_K_eV": {"As": -0.68, "Al": -1.1}, "in_equilibrium_with": ["solid K₃Al₂As₃ from the Materials Project", "solid K₅As₄ from the Materials Project"]}, "opposite_growth": {"chemical_potentials_from_elements_at_0_K_eV": {"As": -1.88, "Al": 0.0}, "in_equilibrium_with": ["elemental Al", "solid K₆AlAs₃ (structure by analogy)"], "adds_to_formation_energy_eV": 2.3}}, "structure": {"cell": {"a": 8.983, "b": 12.05, "c": 15.443, "alpha": 96.96, "beta": 106.77, "gamma": 108}, "sites": [["K", "2i", 0.0122, 0.2611, 0.317], ["K", "2i", 0.0182, 0.101, 0.6941], ["K", "2i", 0.0698, 0.3923, 0.5897], ["K", "2i", 0.1531, 0.5812, 0.9757], ["K", "2i", 0.1701, 0.0747, 0.1562], ["K", "2i", 0.2157, 0.5809, 0.257], ["K", "2i", 0.3061, 0.8743, 0.9796], ["K", "2i", 0.3323, 0.7443, 0.6179], ["K", "2i", 0.3847, 0.3994, 0.8519], ["K", "2i", 0.3994, 0.8793, 0.4155], ["K", "2i", 0.4198, 0.0698, 0.7543], ["K", "2i", 0.4643, 0.4178, 0.3086], ["Al", "2i", 0.0867, 0.2318, 0.9468], ["Al", "2i", 0.1683, 0.1109, 0.5098], ["Al", "2i", 0.4173, 0.3559, 0.5088], ["Al", "2i", 0.4287, 0.2815, 0.0771], ["As", "2i", 0.1337, 0.9061, 0.54], ["As", "2i", 0.172, 0.7942, 0.1586], ["As", "2i", 0.2269, 0.373, 0.0948], ["As", "2i", 0.2775, 0.1284, 0.9315], ["As", "2i", 0.2852, 0.5112, 0.4614], ["As", "2i", 0.3023, 0.6635, 0.8147], ["As", "2i", 0.3071, 0.1582, 0.3916], ["As", "2i", 0.3661, 0.2797, 0.646]], "relaxed_in": "r²SCAN+rVV10", "starting_structure": "a measured one from the Crystallography Open Database"}, "ground_state": {"method": "r²SCAN+rVV10", "program": "our DFT code", "energy_above_hull_meV_per_atom": 0, "magnetic_order": "none"}, "notes_on_the_results": {"notes": ["Aligned by the mean electrostatic potential, HSE06's valence-band top lies 0.24 eV below r²SCAN+rVV10's, and its conduction-band bottom 0.10 eV above r²SCAN+rVV10's, whose gap is 0.81 eV with the supercell's settings. Unless it is said below, a deep level stays put while those edges move, so its depth changes by that edge's shift.", "The level (0/−2) takes more than one electron at once, but there the charge −1 lies 0.07 eV higher, so near that a negative U isn't shown.", "At a charge of 0, it has 3 As at 2.39 to 2.56 Å, where Al had 3 As at 2.34 to 2.45 Å, and lies 0.7 Å off the site. At a charge of −2, it has 2 As at 2.48 to 2.51 Å, where Al had 3 As at 2.34 to 2.45 Å (of which 1 As is now 4.56 Å away), and lies 1.7 Å off the site, and 2 K atoms have moved 1.0 Å off their sites.", "That near the conduction-band bottom, and at so high a charge, (0/−2) may not lie in the gap at all, given the error of the correction for the cell's size.", "By a count of its electrons it could be a donor, but no run at a positive charge gave a state that is counted. r²SCAN's valence band lies above HSE06's, and may cover a donor level. So any level near that band may be wrong, and a positive charge may be stable.", "The level (0/−2) lies inside r²SCAN's own conduction band, and would leave the gap if it moved with that edge to HSE06's. Only the nearest neighbours are listed, so longer bonds may be left out.", "Another form of this crystal is 3 meV per atom lower, so this one may be unstable to a distortion that this supercell can't hold.", "The remaining notes are on the crystal's structure and ground state.", "At its size, the gap in r²SCAN+rVV10 is typically 20 to 40% too narrow, by our tests, and can be under half the real one."], "on_the_method": {"known_error": "This sort of defect wasn't checked systematically, but donors' levels deeper than 0.1 eV were 0.4 eV from measured ones on average, and anion vacancies' 0.6 eV; formation energies were 0.5 eV off for Schottky and Frenkel pairs, nearly all in halides, and a like calculation of neutral oxygen vacancies was 0.8 eV off."}}, "run_times": {"this_property": ["Our DFT code, r²SCAN single point, 2 runs (48 atoms): 19 s (8 k-points) and 29 s (30 k-points) on 16 vCPUs.", "Our DFT code, r²SCAN single point with band energies, 3 runs (48 atoms, 18 k-points): from 20 s (bands at 7 k-points) to 2.4 min (bands at 94 k-points) on 16 vCPUs, summing to 3.6 min.", "Our DFT code, HSE06 single point (48 atoms, 4 k-points): 14 min on 32 vCPUs (Intel Xeon).", "Our DFT code, r²SCAN DFPT Γ-point phonons, permittivity and Born charges with their ground state (48 atoms, 18 k-points, further k-points of its own for the field's response): 93 min on 16 vCPUs (Intel Xeon).", "pydefect, finite-size charge corrections, 17 runs: 2 to 3 s each on 4 vCPUs (AMD EPYC), summing to 39 s.", "Its runs, timed or not, include those on the perfect crystal, and any on an element, but not those behind its hull of competing phases."]}}